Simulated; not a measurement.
{"formula": "VO(PO4)", "space_group": "P4/n", "property": "quasiparticle band gap", "method": {"name": "G₀W₀ from r²SCAN with the DFT code's correction for the incomplete basis, without phonons or spin–orbit coupling", "program": "The DFT code, with the basis correction from", "known_error": "In our tests on 28 compounds of Ti, V or Cr, G₀W₀ from r²SCAN with the basis correction and the self-energy's diagonal alone missed 9 measured band gaps by 0.3 eV on average (by 6% in the median) and by 0.9 at worst, and was too wide in 7 and too narrow in 2. It lay from 0.27 eV below to 2.61 eV above the 19 measured optical gaps, which excitons can lower, and differed from them by 32% in the median. Spin–orbit coupling was included in 24 of those tests."}, "notes": ["Excitons absorb light below this gap: by some tens of meV in a covalent semiconductor, by up to several tenths of an eV in an oxide, and by 1 to 4 eV where molecular ions or separate groups, such as NO₂⁻ or VO₄³⁻, hold them."], "values": {"band_gap_eV": 3.34, "gap_type": "indirect", "valence_top_at": "Γ", "conduction_bottom_at": "M", "least_direct_gap_eV": 3.54, "least_direct_gap_at": "Γ", "numerical_error_eV": 0.25, "quasiparticle_weight_at_valence_top": 0.73, "quasiparticle_weight_at_conduction_bottom": 0.71, "gap_between_the_same_states_in_r²SCAN_eV": 1.84, "gap_between_the_same_states_with_bare_exchange_eV": null}, "structure": {"origin_choice": 2, "cell": {"a": 6.16, "c": 4.156}, "sites": [["V", "2c", 0.25, 0.25, 0.1235], ["P", "2a", 0.25, 0.75, 0], ["O", "2c", 0.25, 0.25, 0.7458], ["O", "8g", 0.0486, 0.7272, 0.7845]], "relaxed_in": "r²SCAN+rVV10", "starting_structure": "a calculated one from the Materials Project"}, "ground_state": {"method": "r²SCAN+rVV10", "program": "dft", "energy_above_hull_meV_per_atom": 21, "band_gap_eV": 1.84, "magnetic_order": "none"}, "notes_on_the_results": {"notes": ["G₀W₀ starts from r²SCAN without rVV10, whose gap on this structure is 1.84 eV.", "On 45 k-points, with the screening and the empty bands cut off at 100 eV, G₀W₀'s gap is an unconverged 3.57 eV between the final edge states. Extrapolating the mesh, from 16 and 45 points, changes that by +0.01 eV. The DFT code's own correction for the incomplete basis, taken from two further runs on that finer mesh, one without it and one with it and with the program's own choice of bands and screening cutoff, changes it by −0.24 eV. An edge lies between the mesh's points, where the correction is interpolated. The numerical error is about ±0.25 eV, mostly from the basis. The basis's share of that error isn't measured for this crystal, but is taken as 40% of the correction, and at least 0.25 eV.", "An edge lies at a k-point that only the coarser mesh has, so the gap with bare exchange isn't given.", "The compact d levels of V converge very slowly with the basis in GW, so where they form a band edge, the gap rests on the DFT code's correction for that basis, and may be off by a few tenths of an eV. Its accuracy isn't established for V, where the error may be larger.", "As is usual, this G₀W₀ takes only the self-energy's diagonal, and linearises the quasiparticle equation. The weights Z are from the runs without the basis correction.", "The DFT code gives the quasiparticle levels and their correction for the basis, and our own scripts extrapolate them in k-points and interpolate them onto a denser mesh of k-points.", "The remaining notes are on the crystal's structure and ground state.", "The crystal lies 21 meV per atom above another structure of this formula, one from the Materials Project in space group P4/n too but with its atoms arranged differently."]}, "run_times": {"this_property": ["G₀W₀@r²SCAN quasiparticle energies with their ground state, 2 runs (14 atoms, 406 bands, 100 eV screening cutoff): 19 s (16 k-points) and 29 s (45 k-points) on 4 vCPUs (AMD EPYC).", "r²SCAN+rVV10 single point with band energies (14 atoms, 54 k-points, bands at 7 k-points): 5 s on 4 vCPUs (AMD EPYC).", "G₀W₀@r²SCAN quasiparticle energies without the basis correction, with their ground state (14 atoms, 45 k-points, 406 bands, 100 eV screening cutoff): 33 s on 4 vCPUs (Intel Xeon).", "G₀W₀@r²SCAN quasiparticle energies with the basis correction, with their ground state (14 atoms, 45 k-points, 270 bands, 100 eV screening cutoff): 27 s on 4 vCPUs (Intel Xeon).", "Together these used 7.5 vCPU-minutes."]}}